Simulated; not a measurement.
{"formula": "C20H12Br2N2", "space_group": "P-1", "property": "electric field gradients and quadrupole couplings", "method": {"name": "r²SCAN+rVV10", "program": "dft", "known_error": "In our tests on 74 crystals, 83 quadrupole couplings of various elements lay typically 10% from the measured ones, and within 25% four times in five, though small ones can be far off."}, "notes": ["The gradients are for atoms at rest. Vzz is the tensor's principal value of largest size. A coupling is the size of eQVzz/h, for the isotope's tabulated quadrupole moment Q (Stone, IAEA, INDC(NDS)-0833, 2021). A site's number counts its element's sites in the structure's order.", "Our tests had no ²H, and no ¹⁴N in a molecule. Where water or a CH₃, NH₃ or NH₄ group turns, a measured coupling is an average, and can be far smaller.", "The remaining notes are on the crystal's structure and ground state.", "In a crystal of molecules, the gap in r²SCAN+rVV10 was typically 35 to 45% narrower than by G₀W₀ in our tests."], "caution": "Some of these results are doubtful; see the notes after them.", "structure": {"cell": {"a": 5.957, "b": 11.793, "c": 11.83, "alpha": 104.98, "beta": 90.37, "gamma": 98.18}, "sites": [["C", "2i", -0.0045, 0.3576, 0.1544], ["C", "2i", 0.0239, 0.5244, 0.8275], ["C", "2i", 0.0364, 0.2094, 0.5429], ["C", "2i", 0.0692, 0.3121, 0.5045], ["C", "2i", 0.0957, 0.6704, 0.5698], ["C", "2i", 0.1384, 0.564, 0.2443], ["C", "2i", 0.1541, 0.8757, 0.4927], ["C", "2i", 0.1798, 0.3247, 0.2073], ["C", "2i", 0.2414, 0.9665, 0.1863], ["C", "2i", 0.2666, 0.8483, 0.1399], ["C", "2i", 0.2885, 0.7553, 0.6089], ["C", "2i", 0.3172, 0.5344, 0.2987], ["C", "2i", 0.3145, 0.8582, 0.5697], ["C", "2i", 0.3416, 0.4142, 0.2813], ["C", "2i", 0.3442, 0.0888, 0.9022], ["C", "2i", 0.3704, 0.9713, 0.8529], ["C", "2i", 0.385, 0.1824, 0.2335], ["C", "2i", 0.422, 0.0573, 0.1912], ["C", "2i", 0.4654, 0.7284, 0.6821], ["C", "2i", 0.4746, 0.8224, 0.0962], ["H", "2i", 0.0776, 0.5892, 0.5978], ["H", "2i", 0.1265, 0.7116, 0.9014], ["H", "2i", 0.1202, 0.6564, 0.2575], ["H", "2i", 0.0802, 0.9887, 0.2204], ["H", "2i", 0.1647, 0.4985, 0.8684], ["H", "2i", 0.1262, 0.7782, 0.1373], ["H", "2i", 0.1785, 0.954, 0.4599], ["H", "2i", 0.2168, 0.3792, 0.5342], ["H", "2i", 0.1866, 0.1109, 0.9407], ["H", "2i", 0.228, 0.9021, 0.851], ["H", "2i", 0.4403, 0.6016, 0.3556], ["H", "2i", 0.4637, 0.9246, 0.5963], ["N", "2i", 0.2075, 0.2093, 0.1843], ["N", "2i", 0.4871, 0.6153, 0.6623], ["Br", "2i", 0.2471, 0.1882, 0.6545], ["Br", "2i", 0.4836, 0.3384, 0.9657]], "relaxed_in": "r²SCAN+rVV10", "starting_structure": "a measured one from the Crystallography Open Database"}, "values": {"sites": {"C1": {"Vzz_1e21_V_per_m2": 2.74, "asymmetry": 0.34}, "C2": {"Vzz_1e21_V_per_m2": 3.25, "asymmetry": 0.11}, "C3": {"Vzz_1e21_V_per_m2": -3.55, "asymmetry": 0.63}, "C4": {"Vzz_1e21_V_per_m2": 2.58, "asymmetry": 0.27}, "C5": {"Vzz_1e21_V_per_m2": 3.16, "asymmetry": 0.09}, "C6": {"Vzz_1e21_V_per_m2": 3.2, "asymmetry": 0.15}, "C7": {"Vzz_1e21_V_per_m2": 2.41, "asymmetry": 0.21}, "C8": {"Vzz_1e21_V_per_m2": 2.44, "asymmetry": 0.84}, "C9": {"Vzz_1e21_V_per_m2": 2.91, "asymmetry": 0.01}, "C10": {"Vzz_1e21_V_per_m2": 2.55, "asymmetry": 0.23}, "C11": {"Vzz_1e21_V_per_m2": 2.32, "asymmetry": 0.49}, "C12": {"Vzz_1e21_V_per_m2": 2.93, "asymmetry": 0.28}, "C13": {"Vzz_1e21_V_per_m2": 2.92, "asymmetry": 0.04}, "C14": {"Vzz_1e21_V_per_m2": 2.49, "asymmetry": 0.83}, "C15": {"Vzz_1e21_V_per_m2": 2.69, "asymmetry": 0.26}, "C16": {"Vzz_1e21_V_per_m2": 2.92, "asymmetry": 0.05}, "C17": {"Vzz_1e21_V_per_m2": 2.55, "asymmetry": 0.25}, "C18": {"Vzz_1e21_V_per_m2": 2.4, "asymmetry": 0.45}, "C19": {"Vzz_1e21_V_per_m2": 2.53, "asymmetry": 0.24}, "C20": {"Vzz_1e21_V_per_m2": -3.51, "asymmetry": 0.65}, "H1": {"Vzz_1e21_V_per_m2": 2.85, "asymmetry": 0.05, "isotope": "2H", "quadrupole_coupling_size_MHz": 0.197, "highest_NQR_line_MHz": 0.15}, "H2": {"Vzz_1e21_V_per_m2": 2.89, "asymmetry": 0.05, "isotope": "2H", "quadrupole_coupling_size_MHz": 0.199, "highest_NQR_line_MHz": 0.152}, "H3": {"Vzz_1e21_V_per_m2": 2.91, "asymmetry": 0.05, "isotope": "2H", "quadrupole_coupling_size_MHz": 0.201, "highest_NQR_line_MHz": 0.153}, "H4": {"Vzz_1e21_V_per_m2": 2.84, "asymmetry": 0.06, "isotope": "2H", "quadrupole_coupling_size_MHz": 0.196, "highest_NQR_line_MHz": 0.15}, "H5": {"Vzz_1e21_V_per_m2": 2.88, "asymmetry": 0.06, "isotope": "2H", "quadrupole_coupling_size_MHz": 0.199, "highest_NQR_line_MHz": 0.152}, "H6": {"Vzz_1e21_V_per_m2": 2.87, "asymmetry": 0.06, "isotope": "2H", "quadrupole_coupling_size_MHz": 0.198, "highest_NQR_line_MHz": 0.152}, "H7": {"Vzz_1e21_V_per_m2": 2.9, "asymmetry": 0.07, "isotope": "2H", "quadrupole_coupling_size_MHz": 0.2, "highest_NQR_line_MHz": 0.154}, "H8": {"Vzz_1e21_V_per_m2": 2.81, "asymmetry": 0.07, "isotope": "2H", "quadrupole_coupling_size_MHz": 0.194, "highest_NQR_line_MHz": 0.149}, "H9": {"Vzz_1e21_V_per_m2": 2.86, "asymmetry": 0.07, "isotope": "2H", "quadrupole_coupling_size_MHz": 0.198, "highest_NQR_line_MHz": 0.152}, "H10": {"Vzz_1e21_V_per_m2": 2.78, "asymmetry": 0.07, "isotope": "2H", "quadrupole_coupling_size_MHz": 0.192, "highest_NQR_line_MHz": 0.147}, "H11": {"Vzz_1e21_V_per_m2": 2.9, "asymmetry": 0.06, "isotope": "2H", "quadrupole_coupling_size_MHz": 0.2, "highest_NQR_line_MHz": 0.153}, "H12": {"Vzz_1e21_V_per_m2": 2.89, "asymmetry": 0.07, "isotope": "2H", "quadrupole_coupling_size_MHz": 0.2, "highest_NQR_line_MHz": 0.153}, "N1": {"Vzz_1e21_V_per_m2": -9.79, "asymmetry": 0.37, "isotope": "14N", "quadrupole_coupling_size_MHz": 4.84, "highest_NQR_line_MHz": 4.08}, "N2": {"Vzz_1e21_V_per_m2": -9.9, "asymmetry": 0.37, "isotope": "14N", "quadrupole_coupling_size_MHz": 4.89, "highest_NQR_line_MHz": 4.13}, "Br1": {"Vzz_1e21_V_per_m2": 73.1, "asymmetry": 0.12, "Vzz_axis": "towards a neighbouring C", "isotope": "79Br", "quadrupole_coupling_size_MHz": 545, "highest_NQR_line_MHz": 273}, "Br2": {"Vzz_1e21_V_per_m2": 74.7, "asymmetry": 0.12, "Vzz_axis": "towards a neighbouring C", "isotope": "79Br", "quadrupole_coupling_size_MHz": 558, "highest_NQR_line_MHz": 279}}}, "ground_state": {"method": "r²SCAN+rVV10", "program": "dft", "energy_above_hull_meV_per_atom": 293, "magnetic_order": "none"}, "notes_on_the_results": {"notes": ["By Löwdin's projections, Br1's p orbital along the axis of Vzz holds 1.21 electrons, and the two across it 1.94 each on average; Br2's p orbital along the axis of Vzz holds 1.21 electrons, and the two across it 1.94 each on average. These counts move charge from anions to cations, so they compare only between sites with like neighbours, and to about 0.03 electron. In our tests such counts followed large changes of a gradient, but not always those of about 10%.", "Where the asymmetry is near 1, Vzz's sign and axis say little.", "The remaining notes are on the crystal's structure and ground state.", "Its volume ends 8% smaller than in the measured structure from which it began. The calculation leaves out thermal and zero-point expansion."]}, "run_times": {"this_property": ["r²SCAN+rVV10 single point with electric field gradients (72 atoms, 60 k-points): 52 s on 16 vCPUs (Intel Xeon).", "r²SCAN+rVV10 single point (72 atoms, 60 k-points): 50 s on 16 vCPUs (AMD EPYC).", "Together these used 27 vCPU-minutes."]}}